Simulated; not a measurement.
{"formula": "LaNiPdZn", "space_group": "R3m", "property": "Bader charges", "method": {"name": "r²SCAN, with Bader's analysis of the density", "program": "our DFT code", "known_error": "In our tests on over 100 crystals, our DFT code's and VASP's mean charges of an element differed by 0.01 e in the median, and by about 0.3 e at most, in perchlorates, where our DFT code's match a calculation with all the electrons."}, "notes": ["A Bader charge is not an oxidation state: in a salt it's usually smaller, and in an alloy it also counts how the atoms share the space.", "Our own script averages the atoms' charges, and gives any maximum of the density on a bond between two like atoms of a non-metal or metalloid to those atoms.", "Electrons between the atoms, as in an electride, count as an atom's unless the density has a maximum there."], "values": {"mean_charges_e": {"La": 1.46, "Ni": -0.56, "Pd": -0.93, "Zn": 0.03}, "mean_basin_volumes_Å3": {"La": 22.6, "Ni": 17.1, "Pd": 21.7, "Zn": 15.7}}, "structure": {"cell": {"a": 4.285, "c": 14.558}, "sites": [["La", "3a", 0, 0, 0], ["Ni", "3a", 0, 0, 0.2007], ["Pd", "3a", 0, 0, 0.7956], ["Zn", "3a", 0, 0, 0.5093]], "relaxed_in": "r²SCAN", "starting_structure": "a calculated one from the Open Quantum Materials Database"}, "ground_state": {"method": "r²SCAN", "program": "our DFT code", "energy_above_hull_meV_per_atom": 48, "magnetic_order": "none"}, "run_times": {"this_property": ["Our DFT code, r²SCAN single point with Bader charges (4 atoms, 3,125 k-points): 27 s on 4 vCPUs (AMD EPYC)."]}}